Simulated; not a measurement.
{"material": "Ni(001) on KCl(001) (rock salt structure)", "family": "metal films on oxides and halides", "design": {"metal": "Ni(001)", "substrate": "KCl(001)"}, "interface": "Ni(001) on KCl(001) (rock salt structure)", "metal_structure": "fcc", "model": "A clean film on a clean face, at 0 K. It is strained to a common cell with at least six of its atoms to a layer, and never to a smaller one or a multiple of that, even where the two lattices match, so it usually meets the face at many different sites. The work of adhesion is the work to part them, or twice the metal's surface energy if that is less. The contact angle follows from it by the Young–Dupré equation.", "method": "r²SCAN+rVV10 with PAW at 450 eV, in the DFT code. The learned potential PET-MAD searched for the face's reconstruction and the film's placing, and DFT relaxed the lowest that it found, with the ceramic's lower half held and the film's outer layers rigid. There is no dipole correction. Each material's crystal and surface energy, and an insulator's band edges, were calculated once beforehand, and aren't among this design's timed runs.", "check_against_measurements": {"summary": "The work of adhesion was compared with published wetting, mostly read at second hand (Harding 1970, Ogino 1973, Li 1992, Gladkikh 2015, and others). Nearly all is of liquid drops, whose works were divided by 0.78, the median ratio of the liquids' measured tensions to the calculated surface energies. On 46 pairs, changes were 0.73 J/m² off, against 0.84 for predicting none, but changes of substrate alone were no better than predicting none, and Fe, Co and Ni on silica came out about 1 J/m² too low. So the least change is supported only for a change of metal. A single contact angle, fitted to all pairs, does better, at 0.60. Pairs that reacted in the laboratory were left out, though some are allowed here, such as Ti on MgO. The angle was not scored, and the height and the barrier are unchecked. Three pairs that were found later, on Y₂O₃ and BaTiO₃, were missed by 0.4 to 0.6 J/m², and leave those figures nearly as they are. Only 16 of the listed crystals were compared, so the rest are unchecked, as are films of Sb, Bi and compounds.", "properties": {"work of adhesion": {"bar": "missed, with an error in a change of 0.73 J/m² where at most 0.45 was allowed, and 73% of signs right where 80% were needed", "least_change_taken_as_resolved": "0.8 J/m²"}}, "failed": {"a work of adhesion's change between two substrates": "an error in a change of 0.68 J/m², against a bar of 0.45 and 0.60 for predicting no change"}}, "warnings": ["The pair was screened for reactions by a potential with no spin, which can miss this metal's."], "work_of_adhesion_J_per_m2": 0.5, "work_to_part_J_per_m2": 0.5, "work_to_part_before_sides_relax_J_per_m2": 0.62, "work_to_part_by_PET_MAD_J_per_m2": 0.24, "given_back_as_sides_relax_J_per_m2": {"film": 0.07, "ceramic": 0.05}, "contact_angle_degrees": 146, "metal_surface_energy_J_per_m2": 2.91, "ceramic_surface_energy_mean_of_both_faces_J_per_m2": 0.21, "first_layer_above_highest_ceramic_atom_angstrom": 2.52, "first_layer_to_nearest_ceramic_atom": {"Ni–K": {"least_angstrom": 3.09, "mean_angstrom": 3.48, "film_atoms": 13, "film_atoms_near_the_least": 7, "near_means_within_angstrom": 0.35}, "Ni–Cl": {"least_angstrom": 2.41, "mean_angstrom": 3.32, "film_atoms": 13, "film_atoms_near_the_least": 2, "near_means_within_angstrom": 0.35}}, "in_the_top_angstrom_of_a_cell_of_the_bare_face": "1 Cl and 1 K", "area_angstrom2": 77.8, "film_principal_strains": [-0.0022, -0.0022], "angle_as_laid_between_film_shortest_in_plane_bond_and_face_shortest_repeat_degrees": 33.7, "k_mesh": [3, 3, 1], "electron_barrier_with_HSE06_edges_eV": 2.59, "ceramic_HSE06_gap_on_its_mesh_eV": 6.6, "barrier_range_over_the_middle_atoms_eV": 0.43, "barrier_definition": "The bulk's HSE06 conduction edge, lined up on the electrostatic potential at the slab's middle atoms, less the slab's r²SCAN+rVV10 Fermi level. The range is the span of those atoms' line-ups. That span is between single sites of a thin, relaxed slab, and isn't the mean's error. In 173 test designs the innermost atoms alone moved the mean by at most about 0.25 eV.", "bulk_HSE06_and_r2SCAN_edges_seconds_on_16_CPUs": 6, "structure_relaxed_by_PET_MAD": {"cell_angstrom": [[8.818, 0.0, 0.0], [0.0, 8.818, 0.0], [0.0, 0.0, 25.414]], "elements": ["K", "K", "K", "K", "Cl", "Cl", "Cl", "Cl", "K", "K", "K", "K", "Cl", "Cl", "Cl", "Cl", "K", "K", "K", "K", "Cl", "Cl", "Cl", "Cl", "Ni", "Ni", "Ni", "Ni", "Ni", "Ni", "Ni", "Ni", "Ni", "Ni", "Ni", "Ni", "Ni", "Ni", "Ni", "Ni", "Ni", "Ni", "Ni", "Ni", "Ni", "Ni", "Ni", "Ni", "Ni", "Ni", "Ni", "Ni", "Ni", "Ni", "Ni", "Ni", "Ni", "Ni", "Ni", "Ni", "Ni", "Ni", "Ni", "Ni", "Ni", "Ni", "Ni", "Ni", "Ni", "Ni", "Ni", "Ni", "Ni", "Ni", "Ni", "Ni"], "positions_angstrom": [[2.206, 2.204, 5.518], [2.206, 6.613, 5.518], [6.615, 2.204, 5.518], [6.615, 6.613, 5.518], [0.0, 0.0, 5.5], [0.0, 4.409, 5.5], [4.409, 0.0, 5.5], [4.409, 4.409, 5.5], [0.0, 0.0, 8.635], [0.0, 4.409, 8.635], [4.409, 0.0, 8.635], [4.409, 4.409, 8.635], [2.204, 2.204, 8.635], [2.204, 6.613, 8.635], [6.613, 2.204, 8.635], [6.613, 6.613, 8.635], [2.246, 2.3, 11.807], [2.236, 6.609, 11.839], [6.647, 2.35, 11.779], [6.659, 6.564, 11.802], [-0.016, 0.133, 12.279], [0.035, 4.459, 11.7], [4.579, 0.022, 12.338], [4.425, 4.44, 11.665], [14.702, 5.267, 14.804], [9.27, 5.945, 14.787], [7.231, 7.269, 14.808], [12.659, 6.591, 14.804], [10.652, 7.958, 14.803], [8.601, 9.33, 14.568], [6.556, 10.723, 14.816], [14.006, 8.666, 14.586], [11.951, 10.045, 14.786], [9.95, 11.4, 14.812], [7.907, 3.917, 14.757], [13.348, 12.06, 14.772], [11.301, 4.588, 14.807], [6.226, 3.572, 16.464], [9.599, 4.25, 16.465], [7.572, 5.607, 16.465], [13.004, 4.929, 16.468], [10.959, 6.289, 16.466], [8.923, 7.665, 16.437], [6.89, 8.999, 16.402], [14.349, 6.998, 16.438], [12.335, 8.331, 16.439], [10.268, 9.671, 16.435], [8.257, 11.002, 16.431], [13.68, 10.34, 16.435], [11.65, 11.707, 16.463], [14.696, 5.269, 18.181], [9.269, 5.948, 18.181], [7.234, 7.304, 18.181], [12.661, 6.626, 18.181], [10.626, 7.982, 18.181], [8.591, 9.339, 18.181], [6.556, 10.696, 18.181], [14.017, 8.661, 18.181], [11.982, 10.017, 18.181], [9.948, 11.374, 18.181], [7.913, 3.913, 18.181], [13.339, 12.052, 18.181], [11.304, 4.591, 18.181], [6.217, 3.574, 19.914], [9.608, 4.252, 19.914], [7.574, 5.608, 19.914], [13.0, 4.93, 19.914], [10.965, 6.287, 19.914], [8.93, 7.643, 19.914], [6.895, 9.0, 19.914], [14.356, 6.965, 19.914], [12.322, 8.322, 19.914], [10.287, 9.678, 19.914], [8.252, 11.035, 19.914], [13.678, 10.356, 19.914], [11.643, 11.713, 19.914]]}, "structure_relaxed_by_DFT": {"cell_angstrom": [[8.818, 0.0, 0.0], [0.0, 8.818, 0.0], [0.0, 0.0, 25.414]], "elements": ["K", "K", "K", "K", "Cl", "Cl", "Cl", "Cl", "K", "K", "K", "K", "Cl", "Cl", "Cl", "Cl", "K", "K", "K", "K", "Cl", "Cl", "Cl", "Cl", "Ni", "Ni", "Ni", "Ni", "Ni", "Ni", "Ni", "Ni", "Ni", "Ni", "Ni", "Ni", "Ni", "Ni", "Ni", "Ni", "Ni", "Ni", "Ni", "Ni", "Ni", "Ni", "Ni", "Ni", "Ni", "Ni", "Ni", "Ni", "Ni", "Ni", "Ni", "Ni", "Ni", "Ni", "Ni", "Ni", "Ni", "Ni", "Ni", "Ni", "Ni", "Ni", "Ni", "Ni", "Ni", "Ni", "Ni", "Ni", "Ni", "Ni", "Ni", "Ni"], "positions_angstrom": [[2.206, 2.204, 5.518], [2.206, 6.613, 5.518], [6.615, 2.204, 5.518], [6.615, 6.613, 5.518], [0.0, 0.0, 5.5], [0.0, 4.409, 5.5], [4.409, 0.0, 5.5], [4.409, 4.409, 5.5], [0.0, 0.0, 8.635], [0.0, 4.409, 8.635], [4.409, 0.0, 8.635], [4.409, 4.409, 8.635], [2.204, 2.204, 8.635], [2.204, 6.613, 8.635], [6.613, 2.204, 8.635], [6.613, 6.613, 8.635], [2.256, 2.311, 11.764], [2.245, 6.616, 11.774], [6.654, 2.345, 11.744], [6.672, 6.58, 11.754], [0.004, 0.127, 12.167], [0.047, 4.462, 11.659], [4.569, 0.027, 12.23], [4.44, 4.45, 11.648], [14.694, 5.27, 14.78], [9.274, 5.945, 14.776], [7.232, 7.282, 14.797], [12.652, 6.598, 14.79], [10.637, 7.964, 14.796], [8.585, 9.342, 14.529], [6.552, 10.707, 14.803], [14.026, 8.655, 14.555], [11.954, 10.031, 14.778], [9.948, 11.387, 14.796], [7.906, 3.909, 14.745], [13.335, 12.056, 14.754], [11.295, 4.587, 14.781], [6.22, 3.571, 16.444], [9.599, 4.247, 16.454], [7.572, 5.605, 16.447], [13.002, 4.927, 16.457], [10.959, 6.286, 16.45], [8.918, 7.661, 16.428], [6.887, 8.997, 16.401], [14.349, 6.986, 16.425], [12.336, 8.327, 16.426], [10.269, 9.668, 16.426], [8.254, 11.007, 16.42], [13.679, 10.343, 16.422], [11.648, 11.708, 16.445], [14.694, 5.268, 18.204], [9.268, 5.946, 18.204], [7.233, 7.303, 18.204], [12.659, 6.624, 18.204], [10.624, 7.981, 18.204], [8.59, 9.338, 18.204], [6.555, 10.694, 18.204], [14.016, 8.659, 18.204], [11.981, 10.016, 18.204], [9.946, 11.372, 18.204], [7.911, 3.911, 18.204], [13.338, 12.051, 18.204], [11.303, 4.59, 18.204], [6.216, 3.572, 19.937], [9.607, 4.25, 19.937], [7.572, 5.607, 19.937], [12.998, 4.928, 19.937], [10.964, 6.285, 19.937], [8.929, 7.642, 19.937], [6.894, 8.998, 19.937], [14.355, 6.963, 19.937], [12.32, 8.32, 19.937], [10.285, 9.677, 19.937], [8.25, 11.033, 19.937], [13.677, 10.355, 19.937], [11.642, 11.712, 19.937]]}, "notes_on_the_results": {"warnings": ["The ceramic's top, from which the height is taken, is at its highest Cl, and 0.46 Å above the bare face's. Of the atoms in its outer 1 Å, 2 of 4 Cl have risen by 0.39 to 0.46 Å and 2 of 4 Cl have sunk by 0.11 to 0.13 Å. The rest have kept their heights within 0.1 Å.", "The ceramic itself would cleave for less than the work of adhesion, at 0.41 J/m²."]}, "run_times": ["search of a film's placings with PET-MAD (76 atoms): 44 s on 16 vCPUs (Intel Xeon).", "r²SCAN+rVV10 relaxation of a slab, 5 runs (24 to 76 atoms): 28 to 347 s each on 16 vCPUs (AMD EPYC, Intel Xeon).", "r²SCAN+rVV10 levels of a slab (76 atoms): 379 s on 16 vCPUs (Intel Xeon)."]}